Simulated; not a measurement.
{"film": "Cu", "face": "Cu(111)", "precursor": "[CuCl]3", "co_reactants": ["Al(CH3)3"], "about": "A calculated cycle of thermal atomic layer deposition (ALD), in growth on one face of the film itself, so it says nothing of nucleation on another material. Its values are calculated, and use a measurement only where they say so. The precursor and the process may never have been tried, and volatility wasn't calculated. * marks an adsorbed species, (g) a gas and (s) a solid. Formulas show which atoms are joined, and no multiple bonds.", "caveat": "In rev-vdW-DF2's tests of this slab with Cl, CO and an adatom, a finer k-mesh than the energies' moved an energy of adsorption by up to 0.02 eV (1.4%), a wider cell (where the site was the same) by 0.03 eV (2.2%), and more held layers by 0.04 eV (3.0%), where the percentages are of those energies' mean size.", "series": ["Thermal ALD on Cu(111) with Al(CH3)3, in which the metal's precursor changes", "Thermal ALD on Cu(111) from [CuCl]3, in which the co-reactant changes", "Thermal ALD from [CuCl]3 and Al(CH3)3, in which the film or its face changes"], "conditions": "[CuCl]3 at 10 Pa for 2 s, then Al(CH3)3 at 100 Pa for 10 s, each followed by 5 s in vacuum. Single CuCl units are in equilibrium with larger molecules, which are taken to land as such units with no barrier. Single Al(CH3)3 units are in equilibrium with larger molecules, which are taken to land as such units with no barrier.", "method": {"slab": "The slab was cut from the crystal at rev-vdW-DF2's lattice (a = 3.608 Å), and is 6.2 Å thick, with its lowest 50% of atoms held.", "dft": "Plane-wave PAW DFT in our DFT code. Each adsorbed fragment and each step was calculated alone on a slab about 11 to 14 Å wide. Learned potentials proposed poses and paths, and rev-vdW-DF2 gave the structures and the adsorbates' harmonic vibrations. r²SCAN+rVV10, optB88-vdW and RPBE are single points on those. optB88-vdW is close kin to rev-vdW-DF2, so their agreement shows little. RPBE has no dispersion, and can leave a molecule unbound on those structures, which acts as a false barrier to its landing, so its kinetics means little for bulky precursors.", "network": "The steps were listed by rule: the loss of each ligand, the scissions of small fragments, chosen transfers of H and of ligands, and the ways to volatile products. A step outside that list may be faster. A metal complex or silane that any of our cycles doses is taken only in the pose in which it lands, even where a step makes it on the face. Some have a form that is lower by 0.2 to about 2 eV, so such a step can be far too slow. No step here joins C* to C2*, which can matter. The co-reactant by itself runs on all this cycle's steps, which depend on the precursor's ligands, so its own deposit, and whether growth counts as self-limited, can differ greatly between cycles on one face.", "rates": "Harmonic transition-state theory, on the adsorbates' own modes less a saddle's lowest, with those under 50 cm⁻¹ raised to that, and ideal gases with their full entropy. There's no tunnelling, and equivalent paths count once. Diffusion and a molecule's landing in its adsorbed state are assumed to have no barrier. An atom joins or leaves a solid, with no barrier, as a bare adatom. On a flat face a lone one usually lies well above the solid, so the last ligand may leave more easily at a real step or island. A metal atom can also do so with one of the face's O, as at a kink, and in a further run with one halogen. Either can give etching, which may or may not be real. Where DFT's layers of a compound film's own elements, or of Al or Zn, gather into islands, atoms also pass straight between those and the solids, which can speed etching as well as growth, though a step's values are a lone adatom's. Other atoms first have to leave theirs.", "simulation": "Our own mean-field rate equations, with 15 sites a nm² and nothing fitted to measurements, ran from the clean face for up to 100 cycles. Residues can go on building up for thousands, so even a growth that isn't marked as still changing may later fall, or stop. By-products never return, one with a metal, Si or B but no C or H leaves no faster than its vapour pressure in that functional allows (where it isn't also a reactant, and the calculated solids and 100 Pa of O2 can make it up; RPBE's is often many powers of ten above the others', and can give false etching), and the face keeps its structure. In a cycle, residues stay on top and block the face, and a solid that their chemical potentials favour is only noted. The precursor was also run by itself, on the steps that all its cycles on this face share, and once more with its metal's carbides, nitrides, oxides and phosphides free to grow and one atomic layer of the film within reach. Any carbon of its own can also become graphite, with no barrier, in a third such run, and in no other. In those three its own O, and its N except on a nitride, are crowded as its other fragments are. No other solid has a surface of its own, so the model can miss the growth of an oxide that ends a real window. The cycles ended sooner only where they repeated exactly, or were very slow to integrate. Any others are marked as still changing if their deposit varied by over 5% plus 0.005 atoms a nm² in the last 30, unless they swing. A swing's mean can depend on the time steps. Bare foreign adatoms that are under 1e-20 a site name no solid, unless the face also holds islands of them, or bare carbon chains.", "crowding": "A fragment's binding weakens as in DFT's layers of it, or of one with the same two or more atoms other than H, and steeply beyond the densest, which a small cell can make too sharp for a large ligand. Any other, and NH3, is raised by the layer's spreading pressure times its van der Waals footprint, and if it's volatile by at most its binding. Any attraction in DFT's layers is left out, unless single atoms gather into islands. A gas with a calculated vapour pressure counts as volatile above 1e-4 Pa, a sharp switch that can itself start or stop the growth. Only this cycle's own layers lend their curves, so another cycle on this face may crowd the same fragment differently. A molecule that may lie on top of the layer takes almost no room, so one that evaporates slowly can pile up past a layer. A metal complex's saddle is raised as its reactants are, and any other by the mean of its two sides. There are no hydrogen bonds between unlike species, so NH3 and H2O are hindered too much. In 5678 of our rev-vdW-DF2 calculations of a fragment or a saddle in a layer of another, made after this rule was chosen, the mean rise was 0.52 eV, and 0.80 eV by this rule, whose mean error was 0.50 eV (77% of the rises' mean size). 40% of those layers were of O, CO, Cl or F, and 75% on pure metals. A full layer can jam, since a step's products need their whole size in it, which can give a false lack of growth. Growth can be very sensitive to those sizes: making one residue 7% smaller cut one cycle's a hundredfold, and giving fragments that differ only in H their own sizes, in place of one, moved some onsets by over 200 K, in several functionals alike. The model also assumes that H crowds only H, that bare metal atoms crowd only each other, that a co-reactant's own O, N, halogen, Si, B, Al or Zn species crowd only each other (but for O beside a halide or oxide precursor), and that all the rest crowd each other. In DFT's layers those groups do crowd each other. The assumption stands in for a real layer's defects and for reactions on top of it, so the groups' amounts can add up to more than a real face holds. One further run has a single group."}, "checks_against_measurements": ["This model missed our pass mark against published processes (70% of each outcome right, and temperatures within 50 K, better than guessing their median and 75% in order). So did an earlier version, whose cases guided its changes. It ran at its own doses, on flat faces, and is fitted to no case, but wasn't built blind to any. Growth counted, self-limited or not, at any temperature that the paper tried, unless one foreign solid stayed favoured. The figures are rev-vdW-DF2's. Its new cases are too few for a pass. Of 6 processes that grew the metal, it grew it in 3, but all of those are just old cases with one more dose. In 6 that grew an oxide or a nitride, it grew no metal, but nothing else either. For 7 precursors, its temperatures of decomposition were a mean 219 K from the published ones (42% of the absolute temperature; +162 K with its sign), or 120 K (23%; +40 K) if their carbon can become graphite, against 85 K for guessing their median. Many of the published ones are only upper bounds, and one is disputed. On the old cases, which are no test of the changes, it grew the metal in 19 of the 24 that did (RPBE in 4, and rev-vdW-DF2 in 2 if every adsorbate crowds every other), and wrongly in 3 of the 11 that didn't. It was off by 78 K (16%; +58 K) in 18 lowest reported temperatures of growth, against 47 K for guessing, and by 267 K (50%; +255 K) in 8 of decomposition, or 126 K (24%; +37 K) with graphite, against 86 K. Temperatures outside 50 to 650 °C count as those ends, and without graphite 9 of the 15 precursors didn't decompose below 650 °C. Most of the processes that grew the metal burn the ligands of Ru, Rh or Ir, and none confirms the model's growth from a chloride, or of a silicide or an aluminide.", "The model also missed our pass mark on published processes for Co, Cu, Ni, Pt, W and four nitrides, with no silicide or aluminide among them. They were listed beforehand, but the model was then changed after runs on closely related cycles, and a few weren't calculated. In rev-vdW-DF2 it grew the metal in 13 of 15 that did (7 if every adsorbate crowds every other, and 4 in RPBE), though two of those were only a Cu precursor's own decomposition. The count stayed at 13 until more of nitrogen's steps were added, which made it 14, but that came after these results had been seen, so the gain is no test. It grew the metal in just 2 of 12 more that had been set aside as poorer tests. It grew a conducting nitride in 2 of 10 that did, and only from 450 °C. Of 28 that gave an oxide, another nitride or nothing, it wrongly grew the conductor in 11 (4 with that crowding), and nothing in 14. With O₂ or O₃ as the only co-reactant, all 12 processes of Co, Cu, Ni and W really gave oxides, but it gave the metal in 7. It was off by a mean 122 K (23% of the absolute temperature; +89 K with its sign) in 11 lowest reported temperatures of growth, most of all on the nitrides, against 79 K for guessing their median. In 11 temperatures of decomposition, many only bounds and none on Cu or Ni, it was off by 264 K (51%; +264 K), or 135 K (26%; +84 K) with graphite, against 66 K. Those figures count as 650 °C the 2 that didn't grow below that, and the 7 that didn't decompose (1 with graphite).", "Against the tabulated enthalpies of 26 whole reactions of 12 precursors (halides, carbonyls and RuO₄), for each molecule of precursor, the mean absolute error was 1.57 eV (47% of the mean size) in rev-vdW-DF2, 1.59 (47%) in r²SCAN+rVV10, 1.94 (57%) in optB88-vdW and 1.76 (52%) in RPBE. Every one was too far uphill in every method, so the methods' spread doesn't show this error. VASP repeated three of them in all but RPBE, and was a further 0.05 to 0.36 eV uphill (2% to 13% of the error). In rev-vdW-DF2, 93 differences between them of over 0.3 eV (5.1 on average) were 15% off, and 95% had the right sign. So rev-vdW-DF2 missed our pass mark (0.5 eV and 15%). For 3 that burn two precursors' ligands, the mean absolute error was 5.53 eV (8.9% of the mean size) in rev-vdW-DF2, 4.46 (7.1%) in r²SCAN+rVV10, 5.67 (9.1%) in optB88-vdW and 4.88 (7.8%) in RPBE. So rev-vdW-DF2 missed our pass mark (the same).", "Against 15 barriers of small molecules on Ru, Rh, Ir and NiAl, derived from measurements (three are those of functionals that match molecular beams, one of them RPBE), the mean absolute error was 0.41 eV (46% of the mean size) in rev-vdW-DF2, 0.50 (55%) in r²SCAN+rVV10, 0.35 (39%) in optB88-vdW and 0.16 (18%) in RPBE. On average rev-vdW-DF2 put the 7 from the gas 0.56 eV (77%) too low, the 5 splittings on the surface 0.29 eV (31%) too low and the 3 recombinations 0.28 eV (22%) too high. In rev-vdW-DF2, 29 differences between them of over 0.2 eV (0.87 on average) were 58% off, and 86% had the right sign. So rev-vdW-DF2 missed our pass mark (0.2 eV and 25%, with differences under 50% off and 85% right in sign). RPBE met it. Trends between faces are barely tested. No measured case had a halogen, a precursor or a large ligand, or was on Mo or a silicide.", "Against 9 binding energies of H, O and small molecules on Ru, Rh and Ir, derived from measurements, the mean absolute error was 0.33 eV (29% of the mean size) in rev-vdW-DF2, 0.49 (43%) in r²SCAN+rVV10, 0.33 (29%) in optB88-vdW and 0.29 (25%) in RPBE. In rev-vdW-DF2, all of them were too strong. RPBE's error is mostly that of NH₃ and two alkanes, which it binds too weakly or not at all. In rev-vdW-DF2, 7 differences between them of over 0.2 eV (0.61 on average) were 25% off, and 100% had the right sign. So rev-vdW-DF2 missed our pass mark (0.2 eV and 25%, with differences under 50% off and 85% right in sign). Trends between faces are barely tested. No measured case had a halogen, a precursor or a large ligand, or was on Mo or a compound."], "this_network": {"fragments": 35, "steps": {"with a saddle": 46, "with an estimated top": 7, "dropped, since a fragment of theirs falls apart by itself": 1}, "layers": 10}, "how_steps_are_given": "Each functional's list is the reaction energy and the barrier (electronic, in eV), and log10 of the rate constant per second at 200, 300 and 400 °C. All are for the bare face, and count from reactants that lie apart, so crowding changes them. A rate is the constant times each reactant's coverage, and a landing's is for one site at its dose's pressure. The bonds and the prefactor are rev-vdW-DF2's, and the prefactor goes with the electronic barrier at 300 °C. The lists of fastest steps rank only scissions, chosen transfers and desorption, and not additions or most other reverse steps, which may be faster.", "cycle": {"simulation": "rev-vdW-DF2's at 175 °C", "outcome": "self-limited growth", "its last cycle's balance for each Cu atom, to two figures, without traces but with side reactions, which an endless supply of gas can make huge": "Al(CH3)3(g) + 0.07 [CuCl]3(g) + 0.2 [CuCl]4(g) → Cu(s) + Al(CH3)2Cl(g) + 0.092 C2H4(g) + 0.63 CH3(g) + 0.19 CH4(g)", "route": "One closed route along that cycle's net flows, for one unit of Cu. Others run beside it, so its net reaction needn't be the balance.", "net": {"reaction": "Al(CH3)3(g) + 1/4 [CuCl]4(g) → Cu(s) + Al(CH3)2Cl(g) + CH3(g)", "electronic energy, and free energy at 200, 300 and 400 °C with each gas at 1 bar, in eV": {"rev-vdW-DF2": [0.46, -0.07, -0.17, -0.26], "r²SCAN+rVV10": [0.16, -0.37, -0.46, -0.56], "optB88-vdW": [0.45, -0.08, -0.18, -0.27], "RPBE": [0.59, 0.06, -0.04, -0.13]}, "agreement": "The functionals agree on the sign at 300 °C, where they differ by up to 0.42 eV, or 198% of its mean size.", "by_other_methods": {"about": "Enthalpy at 298 K, partly from measurement. The gases and the solid's free atoms are in each method, in Gaussians, with rev-vdW-DF2's vibrations. The atoms condense by their elements' measured enthalpies of sublimation (CRC Handbook, 2000), and a compound forms from its elements in rev-vdW-DF2. It has no spin–orbit coupling, whose lowering of a heavy atom would put deposition further downhill. No rate or simulation uses it. Against the tabulated enthalpies of 12 reductions of gaseous halides and oxides by H₂, the mean absolute error was 0.46 eV (20% of the mean size) in ωB97M-V, 0.55 (23%) in ωB97M(2) and 0.35 (15%) in CCSD(T). So ωB97M-V missed our pass mark (0.5 eV and 15%). On the 26 reactions by which the slabs' methods were checked, the mean absolute error was 0.72 eV (21% of the mean size) in ωB97M-V, 0.85 (25%) in ωB97M(2) and 0.32 (9.4%) in CCSD(T). On the 3 that burn ligands, the mean absolute error was 1.68 eV (2.7% of the mean size) in ωB97M-V, 1.68 (2.7%) in ωB97M(2) and 0.32 (2.1%) in CCSD(T) (on the 1 that gave a value). No scored case had Rh or Ir.", "enthalpy_at_25_°C_eV": {"CCSD(T)": 0.69, "ωB97M-V": 0.56, "ωB97M(2)": 0.76}}}, "doses": [{"dose": "[CuCl]3", "sum": "1/4 [CuCl]4(g) → Cu(s) + Cl*", "steps": [{"step": "[CuCl]4(g) → 4 CuCl*", "times": "1/4", "rev-vdW-DF2": [-1.95, 0.0, 3.5, 3.3, 3.1], "r²SCAN+rVV10": [-2.77, 0.0, 3.6, 3.4, 3.2], "optB88-vdW": [-2.06, 0.0, 3.5, 3.4, 3.1], "RPBE": [0.03, 0.03, -1.7, -1.7, -1.8]}, {"step": "CuCl* → Cu* + Cl*", "rev-vdW-DF2": [0.05, 0.18, 10.5, 10.8, 11.1], "r²SCAN+rVV10": [0.04, 0.18, 10.4, 10.8, 11.0], "optB88-vdW": [0.07, 0.19, 10.4, 10.8, 11.0], "RPBE": [0.14, 0.25, 9.7, 10.2, 10.5], "bonds_at_the_saddle": "Cu–Cl 3.08 Å", "log10_prefactor": 12.4}, {"step": "Cu* → Cu(s)", "reaction_energy_eV": {"rev-vdW-DF2": -0.81, "r²SCAN+rVV10": -0.97, "optB88-vdW": -0.76, "RPBE": -0.7}}]}, {"dose": "Al(CH3)3", "sum": "Al(CH3)3(g) + Cl* → Al(CH3)2Cl(g) + CH3(g)", "steps": [{"step": "Al(CH3)3(g) → Al(CH3)3*", "rev-vdW-DF2": [-0.78, 0.0, 5.0, 4.9, 4.9], "r²SCAN+rVV10": [-1.11, 0.0, 5.0, 4.9, 4.9], "optB88-vdW": [-0.85, 0.0, 5.0, 4.9, 4.9], "RPBE": [0.27, 0.27, -1.9, -1.2, -0.7]}, {"step": "Al(CH3)3* → Al(CH3)2* + CH3*", "note": "Its top isn't a converged saddle, but is held where a learned potential's was.", "rev-vdW-DF2": [0.06, 0.23, 10.6, 11.0, 11.3], "r²SCAN+rVV10": [-0.01, 0.21, 10.8, 11.2, 11.5], "optB88-vdW": [0.16, 0.3, 9.9, 10.5, 10.8], "RPBE": [0.05, 0.25, 10.4, 10.9, 11.2], "log10_prefactor": 13.1}, {"step": "Al(CH3)2* + Cl* → Al(CH3)2Cl*", "rev-vdW-DF2": [-0.23, 0.05, 12.0, 12.1, 12.2], "r²SCAN+rVV10": [-0.16, 0.09, 11.5, 11.7, 11.8], "optB88-vdW": [-0.29, 0.03, 12.2, 12.3, 12.3], "RPBE": [-0.23, 0.04, 12.1, 12.1, 12.2], "bonds_at_the_saddle": "Al–Cl 3.91 Å", "log10_prefactor": 12.5}, {"step": "Al(CH3)2Cl* → Al(CH3)2Cl(g)", "rev-vdW-DF2": [1.03, 1.03, 6.8, 8.5, 9.7], "r²SCAN+rVV10": [1.36, 1.36, 3.1, 5.5, 7.1], "optB88-vdW": [1.09, 1.09, 6.1, 8.0, 9.2], "RPBE": [0.0, 0.0, 13.0, 13.1, 13.1], "log10_prefactor": 17.5}, {"step": "CH3* → CH3(g)", "rev-vdW-DF2": [1.63, 1.63, -0.2, 2.6, 4.5], "r²SCAN+rVV10": [1.7, 1.7, -0.9, 2.0, 4.1], "optB88-vdW": [1.55, 1.55, 0.6, 3.3, 5.1], "RPBE": [1.05, 1.05, 5.9, 7.7, 8.9], "log10_prefactor": 16.9}]}]}, "competing_reactions": {"fastest_steps_of_each_reactant_and_ligand": {"CuCl*": [{"step": "CuCl* + Al* → AlCl* + Cu*", "note": "Its top is the highest of several saddles.", "rev-vdW-DF2": [-0.81, 0.0, 13.0, 13.1, 13.1], "r²SCAN+rVV10": [-0.77, 0.0, 13.0, 13.1, 13.1], "optB88-vdW": [-0.82, 0.0, 13.0, 13.1, 13.1], "RPBE": [-1.17, 0.0, 13.0, 13.1, 13.1], "bonds_at_the_saddle": "Cu–Cl 2.10 Å, Cl–Al 4.05 Å", "log10_prefactor": 13.1}, {"step": "Al(CH3)2* + CuCl* → Al(CH3)2Cl* + Cu*", "note": "Its top isn't a converged saddle, but is held where a learned potential's was.", "rev-vdW-DF2": [-0.18, 0.0, 12.8, 12.7, 12.6], "r²SCAN+rVV10": [-0.12, 0.0, 12.6, 12.5, 12.5], "optB88-vdW": [-0.21, 0.0, 13.0, 12.9, 12.8], "RPBE": [-0.09, 0.03, 12.0, 12.0, 12.1], "log10_prefactor": 12.7}, {"step": "Al(CH3)3* + CuCl* → Al(CH3)3Cl* + Cu*", "note": "Its top isn't a converged saddle, but is held where a learned potential's was.", "rev-vdW-DF2": [0.23, 0.23, 10.7, 11.2, 11.5], "r²SCAN+rVV10": [0.37, 0.37, 9.2, 10.0, 10.5], "optB88-vdW": [0.18, 0.18, 11.2, 11.6, 11.8], "RPBE": [0.05, 0.05, 12.6, 12.8, 12.9], "log10_prefactor": 13.2}, {"step": "CuCl* → CuCl(g)", "rev-vdW-DF2": [2.44, 2.44, -9.7, -5.3, -2.2], "r²SCAN+rVV10": [2.93, 2.93, -14.9, -9.6, -5.9], "optB88-vdW": [2.47, 2.47, -9.9, -5.5, -2.4], "RPBE": [1.69, 1.69, -1.7, 1.3, 3.4], "log10_prefactor": 16.2}], "Al(CH3)3*": [{"step": "Al(CH3)3* + CuCl* → Al(CH3)3Cl* + Cu*", "values": "as above"}, {"step": "Al(CH3)3* → Al(CH3)2* + CH3*", "values": "as above"}, {"step": "Al(CH3)3* → Al(CH3)3(g)", "rev-vdW-DF2": [0.78, 0.78, 8.6, 9.9, 10.8], "r²SCAN+rVV10": [1.11, 1.11, 5.1, 7.1, 8.4], "optB88-vdW": [0.85, 0.85, 7.9, 9.3, 10.3], "RPBE": [-0.27, 0.0, 13.0, 13.1, 13.1], "log10_prefactor": 16.8}], "CH3*": [{"step": "CH3* → CH3(g)", "values": "as above"}, {"step": "CH3* → CH2* + H*", "rev-vdW-DF2": [0.78, 1.39, -0.8, 1.6, 3.2], "r²SCAN+rVV10": [0.71, 1.39, -0.8, 1.5, 3.2], "optB88-vdW": [0.83, 1.44, -1.3, 1.1, 2.8], "RPBE": [0.87, 1.47, -1.6, 0.9, 2.6], "bonds_at_the_saddle": "C–H 2.09 Å", "log10_prefactor": 13.8}]}, "the_precursor_alone": {"about": "One dose and purge of the precursor on the clean face at 400 °C, in rev-vdW-DF2's simulation.", "gases_given_off_less_taken_up_per_nm2": {"[CuCl]3(g)": -1.6, "[CuCl]4(g)": -0.59, "CuCl(g)": -0.21}, "left_on_each_nm2": {"Cl*": 7.4}, "one_of_its_routes": "[CuCl]3(g) → 3 Cu(s) + 3 Cl*", "steps": [{"step": "[CuCl]3(g) → 3 CuCl*", "rev-vdW-DF2": [-1.77, 0.0, 2.9, 3.3, 3.4], "r²SCAN+rVV10": [-2.42, 0.0, 2.6, 3.0, 3.3], "optB88-vdW": [-1.87, 0.0, 2.8, 3.2, 3.4], "RPBE": [-0.22, 0.0, 2.0, 2.0, 2.0]}, {"step": "CuCl* → Cu* + Cl*", "times": "3", "values": "as above"}, {"step": "Cu* → Cu(s)", "times": "3", "values": "as above"}]}, "by_thermodynamics": {"about": "Each reactant's most favourable overall reaction by itself or with the film, whatever its rate, among the calculated solids and this network's gases, by rev-vdW-DF2's free energy at 300 °C.", "[CuCl]3": {"reaction": "[CuCl]4(g) → 4 CuCl(s)", "electronic energy, and free energy at 200, 300 and 400 °C with each gas at 1 bar, in eV": {"rev-vdW-DF2": [-1.08, -0.29, -0.14, 0.01], "r²SCAN+rVV10": [-1.72, -0.92, -0.77, -0.62], "optB88-vdW": [-1.43, -0.63, -0.48, -0.33], "RPBE": [1.23, 2.03, 2.17, 2.32]}, "agreement": "The functionals disagree on the sign at 300 °C, where they differ by up to 2.94 eV, or 330% of its mean size."}, "Al(CH3)3": {"reaction": "3 Cu(s) + Al(CH3)3(g) → Cu3Al(s) + 3/4 C(s) + 9/4 CH4(g)", "electronic energy, and free energy at 200, 300 and 400 °C with each gas at 1 bar, in eV": {"rev-vdW-DF2": [-2.03, -2.38, -2.45, -2.52], "r²SCAN+rVV10": [-2.12, -2.47, -2.55, -2.61], "optB88-vdW": [-1.83, -2.18, -2.25, -2.32], "RPBE": [-1.89, -2.24, -2.31, -2.38]}, "agreement": "The functionals agree on the sign at 300 °C, where they differ by up to 0.30 eV, or 13% of its mean size."}}, "decomposition_in_the_gas": {"method": "Single points in Gaussian bases in our DFT code, on PBE0-D3(BJ) structures, for the single steps that a search with the learned potential OrbMol-v2 found likeliest. Saddles have transition-state theory's rates, and bonds that break without one a ceiling, from rejoining at every collision. The rates are for 10 Pa of the vapour in 100 Pa of N2, and are forward ones alone, so less is lost where the products rejoin. Surfaces, chains and routes of several steps aren't counted, and can be far faster. Against 5 measured rates of silanes' and aluminium alkyls' eliminations at high pressure, the rates were off by a mean factor of 18.1 in ωB97M-V, 19.8 in PBE0-D3(BJ) and 86.0 in r²SCAN-D4. As free-energy barriers, in ωB97M-V, 8 differences between them of over 0.2 eV (0.68 on average) were 29% off, and 100% had the right sign. So ωB97M-V missed our pass mark (tenfold, with differences under 50% off and 85% right in sign). No transition metal's rate was checked, nor the slowing at low pressure. These rates aren't in the simulation.", "[CuCl]3": {"fastest_at_400_°C": "CuCl → Cu + Cl", "doubts": ["These are the rates of the route through single CuCl alone, and neither the vapour's rate nor a ceiling on it: at 300 °C it's mostly oligomers, which may decompose far faster by themselves."], "log10 of the calculated channels' forward rate per second at 200, 300 and 400 °C": {"ωB97M-V": [-45.8, -35.2, -27.9], "PBE0-D3(BJ)": [-34.2, -27.0], "r²SCAN-D4": [-48.6, -37.5, -29.8], "ωB97M(2)": [-47.5, -36.6, -29.0]}, "notes_on_the_results": {"doubts": ["The splitting of Cu2Cl2 or Cu3Cl3 or Cu4Cl4 isn't counted as decomposition. In ωB97M-V, under 0.1% of the formula units in 10 Pa are single CuCl at 100 °C, and under 0.1% at 400 °C. The total lacks their reactions with each other, and the oligomers' own channels."]}}, "Al(CH3)3": {"fastest_at_400_°C": "Al(CH3)3 → Al(CH3)2 + CH3", "log10 of a ceiling on the calculated channels' forward rate per second at 200, 300 and 400 °C": {"ωB97M-V": [-21.6, -14.8, -9.9], "PBE0-D3(BJ)": [-18.9, -12.6, -8.1], "r²SCAN-D4": [-17.6, -11.4, -7.1], "ωB97M(2)": [-21.1, -14.3, -9.6], "CCSD(T)": [-20.3, -13.7, -9.0]}}}}, "simulated_growth": {"about": "Simulated every 25 °C. Growth is the metal's atoms a nm² in the last cycle, and counts from 0.15. It's unlimited, as in chemical vapour deposition, if it's over 30 or if a dose of the precursor by itself still deposits over a quarter as much after 200 to 1,900 s of it, on the shared steps, which lack any traps or routes that this cycle's add. That deposit may then still be changing, by tenfold or more. What one reactant deposits otherwise is named at about that share, and etching is a net loss of the metal. Such rates assume an endless supply of gas. Self-limited growth needn't be saturated, since the cycle may clear the residues that stop a reactant by itself. A window is where growth is self-limited, the metal's share of the deposit is within 9 at.% of the film's, the precursor doesn't go on depositing with its residues, and no foreign solid is named. One is named only if it's favoured at the end of every dose (in unlimited growth, of the precursor's), among the elements and the incomplete set of compounds, nearly all binary, that were calculated. The face also has to hold over one atom a nm² of each of its foreign elements, even if only in whole ligands, so a solid may be favoured within a window too. Of several, the one that gains most for each of its atoms is named, though another may be more stable. All four functionals put every checked deposition from a halide, a carbonyl or RuO4 too far uphill, by about half of its enthalpy's mean size, so a lack of growth, or etching, may be false even where they agree.", "doubt": "For this halide the functionals may err downhill. rev-vdW-DF2's enthalpy of 1/4 [CuCl]4(g) → Cu(s) + 1/2 Cl2(g) at 25 °C is 0.72 eV, 28% under ωB97M-V's 1.00 (which uses the metal's measured sublimation), and optB88-vdW's is near it. So their growth, above all by the precursor alone, may be false or begin too cold. In rev-vdW-DF2 CuCl's dose is over 10,000 times its vapour pressure at 50 °C, so it would probably just condense there. The model doesn't let it, so any growth there may be false. At 350 to 400 °C in rev-vdW-DF2; 300 to 325 °C in r²SCAN+rVV10; 350 to 400 °C in optB88-vdW growth counts as unlimited only because it's over 30 atoms a nm². It may be saturated, since one layer of Al can reduce about 70 of a monohalide.", "rev-vdW-DF2": {"°C": [100, 150, 200, 250, 300, 350, 400], "Cu in a cycle": [5.9, 7.1, 6.9, 9.2, 18, 40, 70], "Cu from the precursor alone": [0, 0, 0, 0, 0, 0, 0.013], "atoms from Al(CH3)3 alone, in one dose after a long exposure of the clean face": [0, 0, 0, 0, 0.03, 0.41, 3.9], "at_50_°C_where_the_cycles_give_no_growth": {"left_on_each_nm2": {"CH3*": 7.8}, "most_limiting_step": "CH3* → CH3(g), in the dose and purge of [CuCl]3. Its barrier on the bare face is 1.63 eV. Made ten times faster both ways, it raises the growth a few cycles later from 0.093 to 0.56, the most of 4 tried that pile up no residue. Over the last 20 of 200 more cycles the mean growth is 0.56 with that haste, and 0.093 without."}}, "r²SCAN+rVV10": {"outcomes": {"50 to 150 °C": "self-limited growth", "175 to 275 °C": "self-limited growth, with solid C favoured", "300 °C": "unlimited growth, with solid C favoured", "325 to 350 °C": "unlimited growth", "375 °C": "unlimited growth; the co-reactant by itself, from the clean face, goes on depositing its own metal", "400 to 650 °C": "unlimited growth, off the film's composition; the co-reactant by itself, from the clean face, goes on depositing its own metal"}, "°C": [100, 150, 200, 250, 300, 350, 400], "Cu in a cycle": [7.4, 7.1, 16, 22, 34, 85, 110], "Al in a cycle": [0, 0, 0, 0, 0, 0, 54], "Cu from the precursor alone": [0, 0, 0, 0, 0, 0, 0], "atoms from Al(CH3)3 alone, in one dose after a long exposure of the clean face": [0, 0, 0, 0.067, 0.99, 10, 71]}, "optB88-vdW": {"outcomes": {"50 to 225 °C": "self-limited growth", "250 to 300 °C": "self-limited growth, with solid C favoured", "325 °C": "self-limited growth", "350 to 450 °C": "unlimited growth", "475 to 650 °C": "unlimited growth, off the film's composition; the co-reactant by itself, from the clean face, goes on depositing its own metal"}, "°C": [100, 150, 200, 250, 300, 350, 400], "Cu in a cycle": [7.3, 7.3, 8.1, 9.3, 17, 37, 68], "Cu from the precursor alone": [0, 0, 0, 0, 0, 0, 0], "atoms from Al(CH3)3 alone, in one dose after a long exposure of the clean face": [0, 0, 0, 0, 0.02, 0.3, 2.9]}, "RPBE": {"outcomes": {"50 to 250 °C": "no growth of Cu", "275 °C": "self-limited growth", "300 to 325 °C": "no growth of Cu", "400 to 650 °C": "growth; the co-reactant by itself, from the clean face, goes on depositing its own metal"}, "°C": [100, 150, 200, 250, 300, 350, 400], "Cu in a cycle": [0.0063, 0.023, 0.061, 0.13, 0.11, 0.16, 0.88], "Cu from the precursor alone": [0, 0, 0, -0.013, 0, 0, 0], "atoms from Al(CH3)3 alone, in one dose after a long exposure of the clean face": [0, 0, 0, 0, 0, 0.06, 0.24], "at_250_°C_where_the_cycles_give_no_growth": {"left_on_each_nm2": {"Cl*": 4.6}, "most_limiting_step": "Al(CH3)3Cl* → Al(CH3)2Cl* + CH3*, in the dose and purge of Al(CH3)3. Its barrier on the bare face is 0.21 eV. Made ten times faster both ways, it raises the growth a few cycles later from 0.13 to 0.36, the most of 8 tried that pile up no residue. Over the last 20 of 200 more cycles the mean growth is 0.36 with that haste, and 0.13 without."}}, "rev-vdW-DF2, if every adsorbate crowds every other": {"50 °C": "no growth of Cu", "75 to 175 °C": "self-limited growth", "200 to 225 °C": "self-limited growth, with solid C favoured", "250 to 325 °C": "self-limited growth", "350 to 650 °C": "unlimited growth"}, "rev-vdW-DF2, if a metal atom can join or leave the film with one halogen, as at a kink": {"50 °C": "no growth of Cu", "75 to 175 °C": "self-limited growth", "200 to 250 °C": "self-limited growth, with solid C favoured", "275 to 325 °C": "self-limited growth", "350 to 425 °C": "unlimited growth", "450 to 650 °C": "unlimited growth, off the film's composition; the co-reactant by itself, from the clean face, goes on depositing its own metal"}}, "one_simulated_cycle": {"about": "Cycle 100 of rev-vdW-DF2's simulation at 175 °C, on each nm². Only the largest amounts are given.", "doses": [{"dose": "[CuCl]3", "gases_given_off_less_taken_up": {"[CuCl]4(g)": -1.4, "[CuCl]3(g)": -0.48, "CH3(g)": 0.22}, "left_after_its_purge": {"Cl*": 6.9, "C2*": 0.25, "CHC*": 0.073}}, {"dose": "Al(CH3)3", "gases_given_off_less_taken_up": {"Al(CH3)3(g)": -6.9, "Al(CH3)2Cl(g)": 6.9, "CH3(g)": 4.1, "CH4(g)": 1.3, "C2H4(g)": 0.63, "Al(CH3)Cl2(g)": 0.011}, "left_after_its_purge": {"C2*": 0.25, "CH3*": 0.22, "CHC*": 0.074}}], "atoms_still_piling_up_in_each_cycle": {"C": 0.0057}}, "simulated_window_up_to_400_°C": {"rev-vdW-DF2": "75 to 175 and 275 to 325 °C", "r²SCAN+rVV10": "50 to 150 °C", "optB88-vdW": "50 to 225 and 325 °C", "RPBE": "275 and 350 to 375 °C", "agreement": "All have one, but no temperature is in all of them.", "rev-vdW-DF2, if every adsorbate crowds every other": "75 to 175 and 250 to 325 °C", "rev-vdW-DF2, if a metal atom can join or leave the film with one halogen, as at a kink": "75 to 175 and 275 to 325 °C", "solids_within_a_cycle": "At 175 °C rev-vdW-DF2 favours solid C after Al(CH3)3, by 0.83 eV an atom. The model keeps such atoms on top, for another dose to remove, so a real film may be less pure, or that solid.", "self-limited growth, without the window's other conditions": {"rev-vdW-DF2": "75 to 325 °C", "r²SCAN+rVV10": "50 to 275 °C", "optB88-vdW": "50 to 325 °C", "RPBE": "275 and 350 to 375 °C"}}}